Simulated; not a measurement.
{"formula": "Sr2SmCu2GaO7", "space_group": "Ima2", "property": "altermagnetism and spin splitting", "method": {"name": "r²SCAN+U (U = 3 eV on Cu)", "program": "our DFT code", "known_error": "Its classing of a given order agreed with a second analysis for all 137 antiferromagnets in our tests, and r²SCAN overstated the largest splitting by 40% in the one metal that we set against photoemission (Yang et al., arXiv:2405.12575)."}, "notes": ["These values belong to the calculated collinear order, which may well not be the real one, and another order would have others.", "The class leaves out the moments of the 4f electrons that are held in the core, and so holds only while those have no order of their own.", "The remaining notes are on the crystal's structure and ground state.", "Sm is calculated as trivalent, with its 4f electrons held in the core, so their moment and levels are left out. Its PAW file is pslibrary's, regenerated with an added f projector that was set by agreement with VASP.", "Sm's empty 4f level may really lie below the conduction band, and narrow the gap.", "In our tests on ten oxides and oxychlorides of divalent Cu, the gap in r²SCAN with a U missed measured ones by 0.4 eV on average, and was from 1.0 too narrow to 0.4 too wide.", "r²SCAN+U can choose the wrong magnetic order, or give one to a crystal that really has none."], "caution": "Some of these results are doubtful; see the notes after them.", "structure": {"cell": {"a": 22.9, "b": 5.521, "c": 5.42}, "sites": [["Sr", "8c", 0.1516, 0.0168, 0], ["Sm", "4a", 0, 0, 0.0033], ["Cu", "8c", 0.075, 0.5009, 0.0036], ["Ga", "4b", 0.25, 0.5706, 0.9632], ["O", "4b", 0.25, 0.6222, 0.6169], ["O", "8c", 0.0642, 0.2478, 0.2518], ["O", "8c", 0.0667, 0.751, 0.7548], ["O", "8c", 0.1768, 0.0456, 0.5276]], "relaxed_in": "r²SCAN+U (U = 3 eV on Cu)", "starting_structure": "a calculated one from the Materials Project"}, "values": {"is_altermagnet_without_4f_moments": true, "largest_spin_moment_within_a_sphere_without_4f_moments_μB": 0.6, "wave_type": "d", "mean_splitting_in_the_top_1_eV_of_filled_states_eV": 0.006, "mean_splitting_in_the_bottom_1_eV_of_empty_states_eV": 0.001, "largest_splitting_in_those_filled_states_eV": 0.037, "is_clearly_below_other_sorts_of_order": false, "best_other_order_less_best_altermagnet_meV_per_magnetic_atom": 0.0}, "ground_state": {"method": "r²SCAN+U", "program": "our DFT code", "energy_above_hull_meV_per_atom": 0, "magnetic_order_without_4f_moments": "antiferromagnetic"}, "notes_on_the_results": {"notes": ["In the calculated order, spins are opposed in all of the Cu–Cu pairs at 3.44 Å and in all at 3.87 Å. The real crystal's pattern can be another.", "It is an altermagnet, of d-wave type. No translation or inversion takes one spin's atoms to the other's, but a twofold rotation does. So the two spins' bands are split, with a sign that changes across two surfaces through Γ. Of the orders that were searched, the best that isn't an altermagnet lies within 0.5 meV per Cu of it, which is too close to rank. That compares the best order of each sort on the structure and k-points of the search's rougher runs, and so leaves out what each gains by relaxing. The two oppose about the same shares of the near pairs of spins, so a list of orders by those shares may show them as one. An order that alternates from cell to cell is no altermagnet. For each of the 4 distinct ways to double the cell, the one that is most like this order was also run, with no atom moved from this order's own relaxed structure. The lowest of those, which alternates across the (100) planes, lies within 0.5 meV per Cu of it, which is too close to rank. The energy that is given for the best other order counts the lowest of the doubled cells too.", "The splittings leave out spin–orbit coupling, and are between each band and the same band of the other spin at its k-point. A mean splitting is over a mesh of 251 k-points that is skewed to keep off the planes where symmetry allows no splitting. The largest splitting found in the top 1 eV of the filled states is 0.037 eV, between −0.82 and −0.78 eV from the valence top, at a point near k = (1, 0.38, 0.3). Bands are paired in order of energy, which understates a splitting where they cross. Here k is in the reciprocal axes of the conventional cell."]}, "run_times": {"this_property": ["Our DFT code, r²SCAN+U single point with band energies (26 atoms, 147 k-points, bands at 125 k-points, spin-polarised): 2.2 min on 16 vCPUs (AMD EPYC).", "Our DFT code, r²SCAN+U single point, 5 runs (spin-polarised): from 41 s (26 atoms, 72 k-points) to 1.7 min (52 atoms, 36 k-points) on 16 vCPUs (AMD EPYC), summing to 6.1 min.", "Together these used 2.2 vCPU-hours."]}}